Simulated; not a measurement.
{"formula": "Gd5Po2O10Cl3", "space_group": "C2/m", "property": "Bader charges", "method": {"name": "r²SCAN, with Bader's analysis of the density", "program": "our DFT code", "known_error": "In our tests on over 100 crystals, our DFT code's and VASP's mean charges of an element differed by 0.01 e in the median, and by about 0.3 e at most, in perchlorates, where our DFT code's match a calculation with all the electrons."}, "notes": ["Sites are numbered by element in the order of the structure's list, and are given only where an element's atoms differ by 0.05 e or more.", "A Bader charge is not an oxidation state: in a salt it's usually smaller, and in an alloy it also counts how the atoms share the space.", "Our own script averages the atoms' charges, and gives any maximum of the density on a bond between two like atoms of a non-metal or metalloid to those atoms.", "The values leave out spin–orbit coupling.", "The remaining notes are on the crystal's structure and ground state.", "Nearly all the compounds of Po from which the hull is built are copies of like elements' compounds, so a missing competing phase is likelier than usual.", "Without spin–orbit coupling, the gap in r²SCAN of a compound of Pb, Bi or Po can be far wider than the real one, as it is in PbTe and Bi₂Te₃.", "With spin–orbit coupling a gap in r²SCAN is usually too narrow, so it needn't be nearer the real one than the gap without.", "r²SCAN can choose the wrong magnetic order, or give one to a crystal that really has none."], "caution": "The crystal's structure or ground state is in some doubt; see the notes after the results.", "structure": {"cell": {"a": 12.359, "b": 5.623, "c": 10.157, "beta": 91.29}, "sites": [["Gd", "2a", 0, 0, 0], ["Gd", "4i", 0.2898, 0, 0.8992], ["Gd", "4i", 0.4074, 0, 0.2215], ["Po", "4i", 0.093, 0, 0.3378], ["O", "4i", 0.2449, 0, 0.2968], ["O", "8j", 0.0606, 0.2485, 0.199], ["O", "8j", 0.1444, 0.2529, 0.9424], ["Cl", "2d", 0, 0.5, 0.5], ["Cl", "4i", 0.1549, 0, 0.6535]], "relaxed_in": "r²SCAN", "starting_structure": "a guess, made by putting other elements into another crystal's structure, with its cell estimated from like compounds, by learned potentials and a fit to DFT's volumes"}, "values": {"mean_charges_e": {"Gd": 2.18, "Po": 2.29, "O": -1.31, "Cl": -0.78}, "charges_of_unlike_sites_e": {"Gd1": 2.21, "Gd2": 2.17, "Gd3": 2.16, "O1": -1.23, "O2": -1.29, "O3": -1.37}, "mean_basin_volumes_Å3": {"Gd": 14.9, "Po": 20.4, "O": 14.6, "Cl": 30.5}}, "ground_state": {"method": "r²SCAN", "program": "our DFT code", "energy_above_hull_meV_per_atom": 0, "magnetic_order": "antiferromagnetic", "kind_of_order_is_decided_in_this_method": false}, "notes_on_the_results": {"notes": ["The remaining notes are on the crystal's structure and ground state.", "One compound that might be among its lowest competing phases, Po₆Cl₇ (structure by analogy, space group Pnnm, with 104 atoms in its primitive cell), went uncalculated, so the energy above the hull may be too low.", "The magnetic order is undecided, since the lowest states are too close to rank with confidence.", "The ground state's band edges weren't searched for again with spin–orbit coupling, so its gap with that may be too wide."]}, "run_times": {"this_property": ["Our DFT code, r²SCAN single point with Bader charges (40 atoms, 60 k-points, spin-polarised): 1.8 min on 16 vCPUs (Intel Xeon)."]}}